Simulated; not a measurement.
{"formula": "GaAlCl4", "space_group": "Pnna", "property": "phonon spectrum", "method": {"name": "harmonic phonons by finite displacements in r²SCAN+rVV10", "program": "The DFT code for the forces and phonopy 4.13 for the interpolation, with our own scripts for the force constants and sums", "known_error": "In our tests of r²SCAN on insulators without moments, the highest optical frequency at Γ, without any longitudinal shift, was typically 1.3% from the measured one (91 crystals) and the entropy at 298 K 1.2% (62), with nine in ten within about 6 and 4%, but one soft polar mode was 30% too low."}, "notes": ["The force constants are from frozen waves at 8 distinct wavevectors, on a superlattice that is at least 14 Å across.", "The LO–TO splitting is from Born charges and ε∞ found by perturbation theory with r²SCAN.", "The optical frequencies at Γ are without the shift of the longitudinal modes.", "The sums over the modes are given whether or not the crystal survives to each temperature, and leave out anharmonicity and thermal expansion.", "An instability between the calculated wavevectors could be missed, as could a weak one to a uniform strain.", "The Debye temperature is that of a Debye spectrum with the same mean frequency, and can lie far from the usual one, which rests on the sound waves.", "The dispersion's lines are in the reciprocal axes of the conventional cell, and run from Γ up to the wave that doubles the primitive cell. A point with * is interpolated, which is least sure for the lowest branches, and can make a real mode imaginary. At ζ = 0 the longitudinal modes have their shift for that direction.", "Wavevectors q are in the reciprocal axes of the conventional cell.", "The remaining notes are on the crystal's structure and ground state.", "The gap of a halide in r²SCAN+rVV10 is typically 25 to 35% too narrow, by our tests."], "caution": "Some of these results are doubtful; see the notes after them.", "structure": {"cell": {"a": 7.114, "b": 9.401, "c": 9.388}, "sites": [["Ga", "4d", 0.1673, 0.25, 0.25], ["Al", "4c", 0.25, 0, 0.6826], ["Cl", "8e", 0.0093, 0.0443, 0.8138], ["Cl", "8e", 0.1685, 0.6786, 0.9466]], "relaxed_in": "r²SCAN+rVV10", "starting_structure": "a calculated one from the Materials Project"}, "values": {"has_imaginary_modes": null, "highest_frequency_cm-1": 530, "optical_frequencies_at_gamma_cm-1": [21, 30, 38, 39, 39, 41, 46, 56, 56, 57, 58, 58, 59, 61, 64, 66, 66, 68, 73, 73, 74, 74, 75, 78, 80, 82, 86, 87, 90, 92, 94, 96, 108, 115, 118, 123, 126, 136, 139, 141, 152, 160, 163, 165, 170, 174, 175, 176, 177, 184, 185, 190, 200, 343, 344, 345, 346, 462, 463, 467, 475, 476, 476, 477, 492, 492, 495, 503, 509], "highest_longitudinal_frequency_at_gamma_cm-1": 530, "frequencies_at_zone_boundary_cm-1": {"q = (0, 0, 1/2)": [17, 17, 26, 26, 37, 37, 46, 46, 46, 46, 52, 52, 56, 56, 58, 58, 62, 62, 69, 69, 74, 74, 74, 74, 79, 79, 82, 82, 85, 85, 89, 89, 93, 93, 94, 94, 115, 115, 127, 127, 137, 137, 152, 152, 159, 159, 171, 171, 174, 174, 179, 179, 185, 185, 194, 194, 344, 344, 345, 345, 460, 460, 474, 474, 477, 477, 495, 495, 499, 499, 500, 500], "q = (0, 1/2, 0)": [22, 22, 31, 31, 42, 42, 44, 44, 49, 49, 52, 52, 52, 52, 61, 61, 62, 62, 66, 66, 70, 70, 71, 71, 74, 74, 78, 78, 85, 85, 98, 98, 98, 98, 100, 100, 120, 120, 120, 120, 140, 140, 148, 148, 162, 162, 168, 168, 175, 175, 176, 176, 191, 191, 193, 193, 344, 344, 345, 345, 465, 465, 475, 475, 476, 476, 483, 483, 499, 499, 512, 512], "q = (1/2, 0, 0)": [29, 29, 36, 36, 41, 41, 42, 42, 48, 48, 55, 55, 56, 56, 61, 61, 63, 63, 75, 75, 76, 76, 77, 77, 82, 82, 83, 83, 85, 85, 87, 87, 90, 90, 94, 94, 114, 114, 124, 124, 137, 137, 155, 155, 159, 159, 170, 170, 171, 171, 178, 178, 186, 186, 194, 194, 344, 344, 344, 344, 464, 464, 470, 470, 482, 482, 483, 483, 495, 495, 521, 521], "q = (1/2, 0, 1/2)": [31, 31, 34, 34, 39, 39, 39, 39, 48, 48, 53, 53, 55, 55, 59, 59, 60, 60, 74, 74, 75, 75, 78, 78, 84, 84, 84, 84, 88, 88, 89, 89, 91, 91, 94, 94, 114, 114, 121, 121, 139, 139, 153, 153, 159, 159, 166, 166, 176, 176, 176, 176, 187, 187, 192, 192, 344, 344, 344, 344, 463, 463, 473, 473, 474, 474, 483, 483, 496, 496, 522, 522], "q = (1/2, 1/2, 1/2)": [33, 33, 36, 36, 42, 42, 44, 44, 45, 45, 49, 49, 58, 58, 59, 59, 66, 66, 67, 67, 68, 68, 75, 75, 80, 80, 85, 85, 85, 85, 90, 90, 94, 94, 96, 96, 119, 119, 121, 121, 140, 140, 147, 147, 164, 164, 169, 169, 172, 172, 176, 176, 189, 189, 191, 191, 342, 342, 345, 345, 468, 468, 470, 470, 473, 473, 486, 486, 501, 501, 514, 514], "q = (0, 1/2, 1/2)": [36, 36, 37, 37, 40, 40, 42, 42, 50, 50, 51, 51, 54, 54, 57, 57, 62, 62, 67, 67, 67, 67, 71, 71, 77, 77, 80, 80, 86, 86, 90, 90, 95, 95, 99, 99, 116, 116, 125, 125, 138, 138, 150, 150, 163, 163, 170, 170, 175, 175, 176, 176, 190, 190, 194, 194, 344, 344, 345, 345, 462, 462, 471, 471, 480, 480, 486, 486, 496, 496, 510, 510], "q = (1/2, 1/2, 0)": [37, 37, 37, 37, 41, 41, 41, 41, 50, 50, 50, 50, 62, 62, 62, 62, 65, 65, 65, 65, 69, 69, 69, 69, 81, 81, 81, 81, 88, 88, 88, 88, 95, 95, 95, 95, 120, 120, 120, 120, 144, 144, 144, 144, 166, 166, 166, 166, 174, 174, 174, 174, 190, 190, 190, 190, 344, 344, 344, 344, 471, 471, 471, 471, 477, 477, 477, 477, 509, 509, 509, 509]}, "dispersion_cm-1": {"(ζ, 0, 0)": {"ζ = 0": [0, 0, 0, 21, 30, 38, 39, 39, 41, 46, 56, 57, 58, 58, 59, 61, 64, 64, 66, 68, 70, 73, 73, 74, 75, 78, 80, 82, 86, 87, 90, 92, 94, 95, 108, 115, 118, 120, 123, 126, 136, 139, 141, 152, 160, 163, 168, 170, 174, 175, 176, 177, 184, 185, 196, 200, 343, 344, 345, 346, 462, 463, 467, 475, 475, 477, 492, 493, 495, 498, 503, 530], "ζ = 1/4*": [17, 21, 28, 34, 36, 39, 40, 43, 49, 49, 51, 53, 55, 60, 61, 61, 65, 66, 69, 69, 71, 71, 72, 76, 78, 80, 84, 85, 85, 87, 87, 89, 91, 91, 101, 110, 113, 117, 125, 126, 137, 138, 147, 155, 158, 163, 169, 170, 172, 174, 175, 178, 185, 186, 195, 197, 343, 344, 345, 345, 463, 463, 468, 473, 477, 477, 488, 493, 493, 495, 510, 528], "ζ = 1/2": [29, 29, 36, 36, 41, 41, 42, 42, 48, 48, 55, 55, 56, 56, 61, 61, 63, 63, 75, 75, 76, 76, 77, 77, 82, 82, 83, 83, 85, 85, 87, 87, 90, 90, 94, 94, 114, 114, 124, 124, 137, 137, 155, 155, 159, 159, 170, 170, 171, 171, 178, 178, 186, 186, 194, 194, 344, 344, 344, 344, 464, 464, 470, 470, 482, 482, 483, 483, 495, 495, 521, 521]}, "(0, ζ, 0)": {"ζ = 0": [0, 0, 0, 21, 30, 38, 39, 41, 46, 51, 56, 56, 57, 58, 58, 59, 64, 66, 67, 68, 71, 73, 74, 74, 75, 78, 80, 82, 86, 87, 90, 92, 94, 96, 101, 108, 115, 118, 123, 126, 136, 139, 141, 158, 160, 163, 165, 170, 174, 175, 176, 177, 184, 190, 193, 200, 343, 344, 345, 346, 463, 467, 474, 475, 475, 476, 477, 492, 495, 503, 509, 514], "ζ = 1/4*": [11, 17, 27, 29, 31, 39, 40, 42, 45, 50, 52, 56, 58, 59, 59, 60, 62, 63, 66, 67, 71, 73, 73, 73, 75, 75, 78, 80, 83, 89, 91, 93, 97, 98, 101, 104, 117, 119, 123, 124, 140, 140, 141, 156, 159, 164, 166, 170, 174, 175, 176, 176, 187, 190, 192, 198, 343, 344, 345, 345, 464, 467, 474, 475, 476, 477, 478, 488, 496, 502, 510, 513], "ζ = 1/2": [22, 22, 31, 31, 42, 42, 44, 44, 49, 49, 52, 52, 52, 52, 61, 61, 62, 62, 66, 66, 70, 70, 71, 71, 74, 74, 78, 78, 85, 85, 98, 98, 98, 98, 100, 100, 120, 120, 120, 120, 140, 140, 148, 148, 162, 162, 168, 168, 175, 175, 176, 176, 191, 191, 193, 193, 344, 344, 345, 345, 465, 465, 475, 475, 476, 476, 483, 483, 499, 499, 512, 512]}, "(0, 0, ζ)": {"ζ = 0": [0, 0, 0, 21, 30, 38, 39, 39, 41, 56, 56, 57, 58, 58, 59, 61, 64, 66, 67, 68, 73, 73, 74, 74, 75, 78, 80, 81, 82, 86, 87, 90, 92, 96, 96, 108, 115, 120, 123, 126, 139, 140, 141, 152, 160, 163, 165, 174, 175, 176, 177, 180, 184, 185, 190, 200, 343, 344, 345, 346, 462, 463, 467, 475, 476, 477, 492, 493, 495, 503, 503, 509], "ζ = 1/4*": [10, 13, 21, 29, 34, 34, 38, 39, 43, 51, 54, 54, 56, 57, 62, 64, 64, 64, 66, 69, 71, 72, 75, 77, 77, 79, 80, 83, 85, 85, 87, 88, 92, 94, 95, 103, 115, 117, 126, 127, 138, 139, 146, 154, 158, 162, 167, 174, 174, 175, 178, 180, 185, 185, 191, 198, 343, 345, 345, 346, 461, 462, 471, 475, 476, 478, 494, 494, 495, 501, 502, 506], "ζ = 1/2": [17, 17, 26, 26, 37, 37, 46, 46, 46, 46, 52, 52, 56, 56, 58, 58, 62, 62, 69, 69, 74, 74, 74, 74, 79, 79, 82, 82, 85, 85, 89, 89, 93, 93, 94, 94, 115, 115, 127, 127, 137, 137, 152, 152, 159, 159, 171, 171, 174, 174, 179, 179, 185, 185, 194, 194, 344, 344, 345, 345, 460, 460, 474, 474, 477, 477, 495, 495, 499, 499, 500, 500]}}, "density_of_states": {"bin_width_cm-1": 40, "percent_of_modes": [8, 28, 17, 9, 16, 0, 0, 0, 6, 0, 0, 8, 8, 0]}, "mean_frequency_cm-1": 176, "mean_frequency_by_element_cm-1": {"Ga": 57, "Al": 360, "Cl": 160}, "debye_temperature_of_the_mean_frequency_K": 339, "widest_gap_cm-1": 142, "branch_groups": [{"branches": 40, "range_cm-1": [0, 127], "kinetic_energy_percent": {"Cl": 65, "Ga": 30}}, {"branches": 16, "range_cm-1": [136, 200], "kinetic_energy_percent": {"Cl": 88, "Al": 11}}, {"branches": 4, "range_cm-1": [342, 346], "kinetic_energy_percent": {"Cl": 100}}, {"branches": 12, "range_cm-1": [460, 530], "kinetic_energy_percent": {"Al": 66, "Cl": 34}}], "zero_point_energy_meV_per_atom": 32.8, "vibrational_free_energy_meV_per_atom": {"50 K": 31, "100 K": 25, "200 K": -1, "298 K": -36, "600 K": -187, "1000 K": -447}, "vibrational_entropy_J_per_K_mol_atoms": {"50 K": 7.8, "100 K": 17.4, "200 K": 30.4, "298 K": 39.2, "600 K": 55.7, "1000 K": 68.3}, "isochoric_heat_capacity_J_per_K_mol_atoms": {"50 K": 11.0, "100 K": 16.5, "200 K": 20.9, "298 K": 22.7, "600 K": 24.3, "1000 K": 24.7}, "isochoric_specific_heat_at_298_K_J_per_g_K": 0.572, "mean_on_site_force_constant_N_per_m": {"Ga": 17, "Al": 257, "Cl": 87}, "rms_displacement_along_one_axis_at_298_K_Å": null, "rms_displacement_along_one_axis_at_0_K_Å": null, "rms_displacement_by_axis_at_298_K_Å": null}, "ground_state": {"method": "r²SCAN+rVV10", "program": "dft", "energy_above_hull_meV_per_atom": 30, "magnetic_order": "none"}, "notes_on_the_results": {"notes": ["The zone's boundary is listed only where a wave doubles the cell. The softest mode there has 61% of its kinetic energy on Cl, 28% on Ga and 11% on Al, and moves the atoms mostly along b.", "A mode at Γ or on the zone's boundary is too soft, beside the calculation's noise, to be sure of its frequency or that it's real, so the displacements are unsettled and may be far off, and the sums at 50 to 200 K are less sure than the rest.", "The remaining notes are on the crystal's structure and ground state.", "The crystal's relaxation began in space group P2_1/c with 24 atoms in the primitive cell, and ended within 0.03 Å of the higher symmetry of space group Pnna."]}, "run_times": {"this_property": ["r²SCAN+rVV10 single point (24 atoms, 16 k-points): 23 s on 4 vCPUs (AMD EPYC).", "r²SCAN+rVV10 single point, 86 runs: from 7 s (24 atoms, 16 k-points) to 22 s (48 atoms, 8 k-points) on 16 vCPUs (AMD EPYC), summing to 21 min.", "r²SCAN DFPT permittivity and Born charges with their ground state (24 atoms, 16 k-points, further k-points of its own for the field's response): 21 s on 16 vCPUs (AMD EPYC).", "phonopy, phonon spectrum and thermal properties from given force constants (24 atoms): 3 s on 4 vCPUs (AMD EPYC).", "phonopy, phonon density of states from given force constants (24 atoms): 2 s on 4 vCPUs (AMD EPYC).", "phonopy, phonon dispersion from given force constants (24 atoms): 2 s on 4 vCPUs (AMD EPYC).", "Together these used 5.7 vCPU-hours."]}}